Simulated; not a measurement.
{"formula": "Sr4Mn3O8Cl2", "space_group": "I4/mmm", "property": "magnetocrystalline anisotropy and orbital moments", "method": {"name": "r²SCAN with spin–orbit coupling, in the projected form, by second variation", "program": "dft", "known_error": "Our tests hardly cover such a crystal, and so don't give its error. r²SCAN has no unique form for spins that can tilt. On 60 random magnets with small cells, in the DFT code but with older PAW data and coarser k-meshes, the spin–orbit part in its multicollinear form, which we trust less, differed from the projected form's by a median of 21%, and had the other sign for 6. In the projected form, second variation came within 10% of self-consistent runs for 56 of the 58 of those that had both."}, "notes": ["None of the insulators with first-row d³ or high-spin d⁵ ions that we set against measurement had a measured anisotropy over 0.3 meV per magnetic atom. Where the calculated one was larger, PBE and r²SCAN have differed by as much as a factor of two or three.", "The anisotropy is for 0 K, and includes the dipolar energy. We haven't tested the orbital moments against measurements.", "The remaining notes are on the crystal's structure and ground state.", "In our tests on oxides, the gap in r²SCAN with a U missed measured ones by 0.5 eV on average, and was about as often too wide as too narrow.", "r²SCAN+U can choose the wrong magnetic order, or give one to a crystal that really has none."], "caution": "Some of these results are doubtful; see the notes after them.", "structure": {"cell": {"a": 3.834, "c": 32.797}, "sites": [["Sr", "4e", 0, 0, 0.323], ["Sr", "4e", 0, 0, 0.4427], ["Mn", "2a", 0, 0, 0], ["Mn", "4e", 0, 0, 0.1189], ["O", "4c", 0, 0.5, 0], ["O", "4e", 0, 0, 0.0585], ["O", "8g", 0, 0.5, 0.127], ["Cl", "4e", 0, 0, 0.2146]], "relaxed_in": "r²SCAN+U (U = 1.7 eV on Mn)", "starting_structure": "a calculated one from the Materials Project"}, "values": {"anisotropy_constant_MJ_per_m3": 0.99, "anisotropy_energy_meV_per_magnetic_atom": 0.49, "easy_axis": "c", "direction_is_clear_of_the_known_error": null, "orbital_moments_μB": {"spins along c": {"Mn1": -0.017, "Mn2": -0.022, "O2": 0.0}, "spins along [110]": {"Mn1": -0.013, "Mn2": -0.003, "O2": 0.003}}}, "ground_state": {"method": "r²SCAN+U", "program": "dft", "energy_above_hull_meV_per_atom": 0, "magnetic_order": "antiferromagnetic"}, "notes_on_the_results": {"notes": ["In the calculated order, spins are opposed in all of the Mn1–Mn1 pairs at 3.83 Å and in all of the Mn2–Mn2 pairs at 3.83 Å. An element's sites are numbered as they come in the structure. The real crystal's pattern can be another.", "These values may be far off, even in sign, since it is an insulator whose Mn has 4 of one spin's d orbitals, and none of the other's, over 80% full.", "Spin–orbit coupling is added to the collinear state by second variation. In r²SCAN the spin moments within atomic spheres are Mn1 ±2.61, Mn2 ±3.10, O2 ±0.11 μB. This calculation leaves out the U, so its moments and gap differ from the ground state's. Without spin–orbit coupling, and on a rough k-mesh, the gap is about 0.3 eV.", "The easiest direction comes out as c. Spins along [110] cost 0.49 meV per magnetic atom more, and along [1 −1 0], the hardest, 0.49. The barrier between the first two is K = 0.99 MJ/m³. The order has less symmetry than the crystal, and this is for the domain whose spins are reversed by the shortest step along [1 −1 1] and kept by that along [111].", "In meV per magnetic atom, the energy along [110] less that along c is made of +0.45 from spin–orbit coupling in second variation and +0.04 from the dipolar fields between the atoms (without a sample's shape). Half the change in each element's spin–orbit energy is Sr +0.00, Mn +0.47, O −0.02, Cl +0.00. That splits what two elements cause together equally between them, and would add up to the first part if second order were exact.", "Orbital moments are means over a site's atoms, projected on orthogonalised (Löwdin) atomic orbitals, in second variation, and positive where parallel to the atom's spin.", "The dipolar part is summed over the spin density of the run without spin–orbit coupling. It leaves out each atom's field on itself, taking an atom to be all the points that lie nearest to it. With touching spheres as the atoms, it would be +0.06 meV per magnetic atom, in place of +0.04.", "In its projected form, r²SCAN sees the spin density only along the direction that is being tested, so a tilt of the spins away from that direction has no exchange field.", "The finest k-mesh has 240 points, with a smearing of 0.05 eV. The directions are compared by their free energies at that smearing. The PAW data and the cutoff, of 594 eV, are the defaults of the DFT code."]}, "run_times": {"this_property": ["r²SCAN single point (34 atoms, 30 k-points, spin-polarised): 47 s on 8 vCPUs (Intel Xeon).", "NumPy and SciPy, dipolar sum over the spin density: 34 s on 8 vCPUs (Intel Xeon).", "r²SCAN single point with force-theorem magnetic anisotropy, continued from the converged state, 2 runs (34 atoms, 30 k-points, spin-polarised): 3.2 min and 13 min (240-point k-mesh for the non-self-consistent bands) on 8 vCPUs (Intel Xeon).", "Together these used 2.4 vCPU-hours."]}}